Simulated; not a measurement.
{"series": "XPS shifts: oxygen vacancies in amorphous In–Ga–Zn oxides with In:Zn = 1:2", "what_changes": "Ga's share of the cations, and the rate of cooling where the members' names differ in it", "about": "These values are gathered from the members' own records, and the series may have further members that aren't given here. A pair of members is compared in the methods that have both. The methods disagree on it if two put it in opposite orders, each by more than any stated margin, and it's otherwise too close to tell if one is within that margin. Signs are counted likewise. A percentage is null where the mean size is within the margin. Agreement between methods doesn't show that they're right.", "quantities": [{"quantity": "the mean over a film of the In 3d shift of a metal with a share of the trapped electrons at charge 0, with the hole, in eV", "methods_and_checks": ["Plane-wave PAW DFT in VASP 6.6.1, with the potentials In_d, Ga_d_GW, Zn, O and H, at 450 eV, in a periodic amorphous cell of about 72 metal atoms, made self-consistent at the one k-point (¼, ¼, ¼). Each run begins with a rough one in PBEsol, which in a charged cell gives a BRMIX warning, as it starts from neutral atoms. Every run is a single point at a structure that r²SCAN relaxed in our DFT code, in a cell that a learned potential had quenched. A defect's structure is a minimum from a search about one site. It needn't be the lowest there, nor its charge the stable one. The cell has one defect for about 100 O, and a uniform background cancels any charge. Its O are matched to the perfect film's by the least movement, which also names any vacant site, and a distance from the defect is from the nearest of that site and its H. r²SCAN and LAK are meta-GGAs, and HSE06 is a screened hybrid. A shift is a core electron's binding energy, as XPS sees it, less its element's mean in the perfect cell. An initial-state shift has no hole, and is that of the depth of r²SCAN's 1s level, for the metals too. A shift with the hole comes from the cost in total energy of taking an electron from one atom's O 1s, In 3d, Ga 2p or Zn 2p shell and out of the cell, while the valence electrons relax, without spin, and the atoms and the other core electrons are held. That cost less the 1s level's depth is set against its mean over eight O, or two atoms of that metal, drawn at random from the perfect cell, and the difference is added to the initial-state shift. A defect's cell is aligned with the perfect one on the levels of the half of the atoms that lie furthest from the defect. The atoms described are any hydroxyl's O, the nearest metal to any H on metal and, where electrons are trapped, the nearby metal or pair of metals whose spheres gain most s electrons in r²SCAN. Beside an H, those must also match the metals that hold the electrons in our DFT code. If that leaves no O or no metal, the most changed one is added, which is that within 4 Å whose 1s level the defect moves most, up or down. In, Ga and Zn count as bonded to O within 2.65, 2.35 and 2.5 Å, and to H within 2.45, 2.2 and 2.25, and H to O within 1.3. An initial-state shift can have the wrong sign beside a defect: in our first 450 or so defects, r²SCAN's hole added 0.4 to 1.0 eV at a hydroxyl, and took 0.3 to 1.0 eV from a metal with trapped electrons, 0.2 ± 0.1 from a hydride's metal and 0.1 ± 0.2 from an O beside a vacancy. Beside a charged defect that was alone, with no free carriers, the shifts would be roughly 0.2 eV higher for each positive charge and lower for each negative one, which can be 100% of them, and that isn't added. The few drawn atoms leave the zero of the shifts with a hole unsure by about 0.04 eV, or 8% of a shift of 0.5 eV. In five defects' cells, a cutoff of 600 eV or four k-points moved r²SCAN's shifts by at most 0.01 eV, or 2% of their mean size. Between gases, such shifts were within about 5% of those of PySCF with all electrons, though each metal had only two or three gases. No larger cell was tried, and no second code has repeated a film. Against hydroxyls' measured O 1s shifts in eight crystalline hydroxides and oxyhydroxides, r²SCAN's were 14% (0.16 eV) off on average, mostly too small, which passes our bar of 25%. LAK's and HSE06's were 12% off. In amorphous InGaZnO₄, ZnGa₂O₄ and ZnAl₂O₄, seven separations of O 1s from a metal's line, less the same in that metal's own oxide, were 92% (0.23 eV) off in r²SCAN, which misses that bar, though the sources themselves scatter by 0.1 to 0.3 eV. The shifts of metal–metal bonds in GaSe and InSe had the right sign and were 33% too small, but are too few for a test. No shift at a vacancy or a hydride was checked. Sites with no such form, which can be most of them, give no value. Two sites that lead to one form count once, and a quantity is over those that have it in all its methods. The methods share their atoms, so they can agree on a difference that is only the sample's scatter."], "members": [{"member": "In:Ga:Zn = 1:0:2, cooled at 10 K/ps", "note": "Over 21 values, with a standard error of about 0.06. In 8, the form is shallow in r²SCAN, and may ionise in a larger cell. In 5, the form leaves a lasting rearrangement of the film. In 2, the form relaxes to another structure in HSE06. In 1, the form lies over another that a wider search found at its site.", "r²SCAN": -0.2, "LAK": -0.22, "HSE06": -0.25}, {"member": "In:Ga:Zn = 1:1:2, cooled at 30 K/ps", "note": "Over 17 values, with a standard error of about 0.05. In 1, the form relaxes to another structure in HSE06. In 1, the form is shallow in r²SCAN, and may ionise in a larger cell. In 2, the form leaves a lasting rearrangement of the film.", "r²SCAN": -0.27, "LAK": -0.28, "HSE06": -0.32}, {"member": "In:Ga:Zn = 1:3:2, cooled at 10 K/ps", "note": "Over 15 values, with a standard error of about 0.06. In 1, the form lies over another that a wider search found at its site. In 1, the form leaves a lasting rearrangement of the film.", "r²SCAN": -0.35, "LAK": -0.34, "HSE06": -0.39}], "agreement": {"margin": 0.09, "all methods": {"on_each_member's_sign": {"agree": 3, "disagree": 0}, "on_each_pair's_order": {"agree": 1, "disagree": 0, "too_close_to_tell": 2}}, "LAK against r²SCAN": {"on_each_member's_sign": {"agree": 3, "disagree": 0}, "on_each_pair's_order": {"agree": 1, "disagree": 0, "too_close_to_tell": 2}, "mean_difference": -0.00667, "mean_absolute_difference_as_percent_of_the_mean_size": 4.9, "mean_absolute_difference_in_changes_between_members_as_percent_of_their_mean_size": 20.0}, "HSE06 against r²SCAN": {"on_each_member's_sign": {"agree": 3, "disagree": 0}, "on_each_pair's_order": {"agree": 1, "disagree": 0, "too_close_to_tell": 2}, "mean_difference": -0.0467, "mean_absolute_difference_as_percent_of_the_mean_size": 17.1, "mean_absolute_difference_in_changes_between_members_as_percent_of_their_mean_size": 6.7}}}, {"quantity": "the mean over a film of the In 3d shift of the most changed metal within 4 Å at charge +2, with the hole, in eV", "methods_and_checks": ["Plane-wave PAW DFT in VASP 6.6.1, with the potentials In_d, Ga_d_GW, Zn, O and H, at 450 eV, in a periodic amorphous cell of about 72 metal atoms, made self-consistent at the one k-point (¼, ¼, ¼). Each run begins with a rough one in PBEsol, which in a charged cell gives a BRMIX warning, as it starts from neutral atoms. Every run is a single point at a structure that r²SCAN relaxed in our DFT code, in a cell that a learned potential had quenched. A defect's structure is a minimum from a search about one site. It needn't be the lowest there, nor its charge the stable one. The cell has one defect for about 100 O, and a uniform background cancels any charge. Its O are matched to the perfect film's by the least movement, which also names any vacant site, and a distance from the defect is from the nearest of that site and its H. r²SCAN and LAK are meta-GGAs, and HSE06 is a screened hybrid. A shift is a core electron's binding energy, as XPS sees it, less its element's mean in the perfect cell. An initial-state shift has no hole, and is that of the depth of r²SCAN's 1s level, for the metals too. A shift with the hole comes from the cost in total energy of taking an electron from one atom's O 1s, In 3d, Ga 2p or Zn 2p shell and out of the cell, while the valence electrons relax, without spin, and the atoms and the other core electrons are held. That cost less the 1s level's depth is set against its mean over eight O, or two atoms of that metal, drawn at random from the perfect cell, and the difference is added to the initial-state shift. A defect's cell is aligned with the perfect one on the levels of the half of the atoms that lie furthest from the defect. The atoms described are any hydroxyl's O, the nearest metal to any H on metal and, where electrons are trapped, the nearby metal or pair of metals whose spheres gain most s electrons in r²SCAN. Beside an H, those must also match the metals that hold the electrons in our DFT code. If that leaves no O or no metal, the most changed one is added, which is that within 4 Å whose 1s level the defect moves most, up or down. In, Ga and Zn count as bonded to O within 2.65, 2.35 and 2.5 Å, and to H within 2.45, 2.2 and 2.25, and H to O within 1.3. An initial-state shift can have the wrong sign beside a defect: in our first 450 or so defects, r²SCAN's hole added 0.4 to 1.0 eV at a hydroxyl, and took 0.3 to 1.0 eV from a metal with trapped electrons, 0.2 ± 0.1 from a hydride's metal and 0.1 ± 0.2 from an O beside a vacancy. Beside a charged defect that was alone, with no free carriers, the shifts would be roughly 0.2 eV higher for each positive charge and lower for each negative one, which can be 100% of them, and that isn't added. The few drawn atoms leave the zero of the shifts with a hole unsure by about 0.04 eV, or 8% of a shift of 0.5 eV. In five defects' cells, a cutoff of 600 eV or four k-points moved r²SCAN's shifts by at most 0.01 eV, or 2% of their mean size. Between gases, such shifts were within about 5% of those of PySCF with all electrons, though each metal had only two or three gases. No larger cell was tried, and no second code has repeated a film. Against hydroxyls' measured O 1s shifts in eight crystalline hydroxides and oxyhydroxides, r²SCAN's were 14% (0.16 eV) off on average, mostly too small, which passes our bar of 25%. LAK's and HSE06's were 12% off. In amorphous InGaZnO₄, ZnGa₂O₄ and ZnAl₂O₄, seven separations of O 1s from a metal's line, less the same in that metal's own oxide, were 92% (0.23 eV) off in r²SCAN, which misses that bar, though the sources themselves scatter by 0.1 to 0.3 eV. The shifts of metal–metal bonds in GaSe and InSe had the right sign and were 33% too small, but are too few for a test. No shift at a vacancy or a hydride was checked. Sites with no such form, which can be most of them, give no value. Two sites that lead to one form count once, and a quantity is over those that have it in all its methods. The methods share their atoms, so they can agree on a difference that is only the sample's scatter."], "members": [{"member": "In:Ga:Zn = 1:0:2, cooled at 10 K/ps", "note": "Over 9 values, with a standard error of about 0.07. In 3, the form leaves a lasting rearrangement of the film. In 1, the form relaxes to another structure in HSE06. In 1, the form lies over another that a wider search found at its site.", "r²SCAN": 0.3, "LAK": 0.3, "HSE06": 0.34}, {"member": "In:Ga:Zn = 1:1:2, cooled at 30 K/ps", "note": "Over 7 values, with a standard error of about 0.17. In 5, the form leaves a lasting rearrangement of the film.", "r²SCAN": 0.23, "LAK": 0.22, "HSE06": 0.29}, {"member": "In:Ga:Zn = 1:3:2, cooled at 10 K/ps", "note": "Over 6 values, with a standard error of about 0.19. In 1, the form lies over another that a wider search found at its site. In 1, the form leaves a lasting rearrangement of the film.", "r²SCAN": 0.31, "LAK": 0.33, "HSE06": 0.35}], "agreement": {"margin": 0.26, "all methods": {"on_each_member's_sign": {"agree": 2, "disagree": 0, "too_close_to_tell": 1}, "on_each_pair's_order": {"agree": 0, "disagree": 0, "too_close_to_tell": 3}}, "LAK against r²SCAN": {"on_each_member's_sign": {"agree": 2, "disagree": 0, "too_close_to_tell": 1}, "on_each_pair's_order": {"agree": 0, "disagree": 0, "too_close_to_tell": 3}, "mean_difference": 0.00333, "mean_absolute_difference_as_percent_of_the_mean_size": 3.6, "mean_absolute_difference_in_changes_between_members_as_percent_of_their_mean_size": null}, "HSE06 against r²SCAN": {"on_each_member's_sign": {"agree": 2, "disagree": 0, "too_close_to_tell": 1}, "on_each_pair's_order": {"agree": 0, "disagree": 0, "too_close_to_tell": 3}, "mean_difference": 0.0467, "mean_absolute_difference_as_percent_of_the_mean_size": 16.7, "mean_absolute_difference_in_changes_between_members_as_percent_of_their_mean_size": null}}}, {"quantity": "the mean over a film of the O 1s shift of the most changed O within 4 Å at charge +2, with the hole, in eV", "methods_and_checks": ["Plane-wave PAW DFT in VASP 6.6.1, with the potentials In_d, Ga_d_GW, Zn, O and H, at 450 eV, in a periodic amorphous cell of about 72 metal atoms, made self-consistent at the one k-point (¼, ¼, ¼). Each run begins with a rough one in PBEsol, which in a charged cell gives a BRMIX warning, as it starts from neutral atoms. Every run is a single point at a structure that r²SCAN relaxed in our DFT code, in a cell that a learned potential had quenched. A defect's structure is a minimum from a search about one site. It needn't be the lowest there, nor its charge the stable one. The cell has one defect for about 100 O, and a uniform background cancels any charge. Its O are matched to the perfect film's by the least movement, which also names any vacant site, and a distance from the defect is from the nearest of that site and its H. r²SCAN and LAK are meta-GGAs, and HSE06 is a screened hybrid. A shift is a core electron's binding energy, as XPS sees it, less its element's mean in the perfect cell. An initial-state shift has no hole, and is that of the depth of r²SCAN's 1s level, for the metals too. A shift with the hole comes from the cost in total energy of taking an electron from one atom's O 1s, In 3d, Ga 2p or Zn 2p shell and out of the cell, while the valence electrons relax, without spin, and the atoms and the other core electrons are held. That cost less the 1s level's depth is set against its mean over eight O, or two atoms of that metal, drawn at random from the perfect cell, and the difference is added to the initial-state shift. A defect's cell is aligned with the perfect one on the levels of the half of the atoms that lie furthest from the defect. The atoms described are any hydroxyl's O, the nearest metal to any H on metal and, where electrons are trapped, the nearby metal or pair of metals whose spheres gain most s electrons in r²SCAN. Beside an H, those must also match the metals that hold the electrons in our DFT code. If that leaves no O or no metal, the most changed one is added, which is that within 4 Å whose 1s level the defect moves most, up or down. In, Ga and Zn count as bonded to O within 2.65, 2.35 and 2.5 Å, and to H within 2.45, 2.2 and 2.25, and H to O within 1.3. An initial-state shift can have the wrong sign beside a defect: in our first 450 or so defects, r²SCAN's hole added 0.4 to 1.0 eV at a hydroxyl, and took 0.3 to 1.0 eV from a metal with trapped electrons, 0.2 ± 0.1 from a hydride's metal and 0.1 ± 0.2 from an O beside a vacancy. Beside a charged defect that was alone, with no free carriers, the shifts would be roughly 0.2 eV higher for each positive charge and lower for each negative one, which can be 100% of them, and that isn't added. The few drawn atoms leave the zero of the shifts with a hole unsure by about 0.04 eV, or 8% of a shift of 0.5 eV. In five defects' cells, a cutoff of 600 eV or four k-points moved r²SCAN's shifts by at most 0.01 eV, or 2% of their mean size. Between gases, such shifts were within about 5% of those of PySCF with all electrons, though each metal had only two or three gases. No larger cell was tried, and no second code has repeated a film. Against hydroxyls' measured O 1s shifts in eight crystalline hydroxides and oxyhydroxides, r²SCAN's were 14% (0.16 eV) off on average, mostly too small, which passes our bar of 25%. LAK's and HSE06's were 12% off. In amorphous InGaZnO₄, ZnGa₂O₄ and ZnAl₂O₄, seven separations of O 1s from a metal's line, less the same in that metal's own oxide, were 92% (0.23 eV) off in r²SCAN, which misses that bar, though the sources themselves scatter by 0.1 to 0.3 eV. The shifts of metal–metal bonds in GaSe and InSe had the right sign and were 33% too small, but are too few for a test. No shift at a vacancy or a hydride was checked. Sites with no such form, which can be most of them, give no value. Two sites that lead to one form count once, and a quantity is over those that have it in all its methods. The methods share their atoms, so they can agree on a difference that is only the sample's scatter."], "members": [{"member": "In:Ga:Zn = 1:0:2, cooled at 10 K/ps", "note": "Over 31 values, with a standard error of about 0.06. In 13, the form leaves a lasting rearrangement of the film. In 1, the form relaxes to another structure in HSE06. In 5, the form lies over another that a wider search found at its site.", "r²SCAN": 0.31, "LAK": 0.32, "HSE06": 0.33}, {"member": "In:Ga:Zn = 1:1:2, cooled at 30 K/ps", "note": "Over 35 values, with a standard error of about 0.08. In 18, the form leaves a lasting rearrangement of the film. In 1, the form relaxes to another structure in HSE06. In 6, the form lies over another that a wider search found at its site.", "r²SCAN": 0.33, "LAK": 0.34, "HSE06": 0.35}, {"member": "In:Ga:Zn = 1:3:2, cooled at 10 K/ps", "note": "Over 33 values, with a standard error of about 0.08. In 11, the form leaves a lasting rearrangement of the film. In 5, the form lies over another that a wider search found at its site.", "r²SCAN": 0.34, "LAK": 0.36, "HSE06": 0.37}], "agreement": {"margin": 0.12, "all methods": {"on_each_member's_sign": {"agree": 3, "disagree": 0}, "on_each_pair's_order": {"agree": 0, "disagree": 0, "too_close_to_tell": 3}}, "LAK against r²SCAN": {"on_each_member's_sign": {"agree": 3, "disagree": 0}, "on_each_pair's_order": {"agree": 0, "disagree": 0, "too_close_to_tell": 3}, "mean_difference": 0.0133, "mean_absolute_difference_as_percent_of_the_mean_size": 4.1, "mean_absolute_difference_in_changes_between_members_as_percent_of_their_mean_size": null}, "HSE06 against r²SCAN": {"on_each_member's_sign": {"agree": 3, "disagree": 0}, "on_each_pair's_order": {"agree": 0, "disagree": 0, "too_close_to_tell": 3}, "mean_difference": 0.0233, "mean_absolute_difference_as_percent_of_the_mean_size": 7.1, "mean_absolute_difference_in_changes_between_members_as_percent_of_their_mean_size": null}}}, {"quantity": "the mean over a film of the O 1s shift of the most changed O within 4 Å at charge 0, with the hole, in eV", "methods_and_checks": ["Plane-wave PAW DFT in VASP 6.6.1, with the potentials In_d, Ga_d_GW, Zn, O and H, at 450 eV, in a periodic amorphous cell of about 72 metal atoms, made self-consistent at the one k-point (¼, ¼, ¼). Each run begins with a rough one in PBEsol, which in a charged cell gives a BRMIX warning, as it starts from neutral atoms. Every run is a single point at a structure that r²SCAN relaxed in our DFT code, in a cell that a learned potential had quenched. A defect's structure is a minimum from a search about one site. It needn't be the lowest there, nor its charge the stable one. The cell has one defect for about 100 O, and a uniform background cancels any charge. Its O are matched to the perfect film's by the least movement, which also names any vacant site, and a distance from the defect is from the nearest of that site and its H. r²SCAN and LAK are meta-GGAs, and HSE06 is a screened hybrid. A shift is a core electron's binding energy, as XPS sees it, less its element's mean in the perfect cell. An initial-state shift has no hole, and is that of the depth of r²SCAN's 1s level, for the metals too. A shift with the hole comes from the cost in total energy of taking an electron from one atom's O 1s, In 3d, Ga 2p or Zn 2p shell and out of the cell, while the valence electrons relax, without spin, and the atoms and the other core electrons are held. That cost less the 1s level's depth is set against its mean over eight O, or two atoms of that metal, drawn at random from the perfect cell, and the difference is added to the initial-state shift. A defect's cell is aligned with the perfect one on the levels of the half of the atoms that lie furthest from the defect. The atoms described are any hydroxyl's O, the nearest metal to any H on metal and, where electrons are trapped, the nearby metal or pair of metals whose spheres gain most s electrons in r²SCAN. Beside an H, those must also match the metals that hold the electrons in our DFT code. If that leaves no O or no metal, the most changed one is added, which is that within 4 Å whose 1s level the defect moves most, up or down. In, Ga and Zn count as bonded to O within 2.65, 2.35 and 2.5 Å, and to H within 2.45, 2.2 and 2.25, and H to O within 1.3. An initial-state shift can have the wrong sign beside a defect: in our first 450 or so defects, r²SCAN's hole added 0.4 to 1.0 eV at a hydroxyl, and took 0.3 to 1.0 eV from a metal with trapped electrons, 0.2 ± 0.1 from a hydride's metal and 0.1 ± 0.2 from an O beside a vacancy. Beside a charged defect that was alone, with no free carriers, the shifts would be roughly 0.2 eV higher for each positive charge and lower for each negative one, which can be 100% of them, and that isn't added. The few drawn atoms leave the zero of the shifts with a hole unsure by about 0.04 eV, or 8% of a shift of 0.5 eV. In five defects' cells, a cutoff of 600 eV or four k-points moved r²SCAN's shifts by at most 0.01 eV, or 2% of their mean size. Between gases, such shifts were within about 5% of those of PySCF with all electrons, though each metal had only two or three gases. No larger cell was tried, and no second code has repeated a film. Against hydroxyls' measured O 1s shifts in eight crystalline hydroxides and oxyhydroxides, r²SCAN's were 14% (0.16 eV) off on average, mostly too small, which passes our bar of 25%. LAK's and HSE06's were 12% off. In amorphous InGaZnO₄, ZnGa₂O₄ and ZnAl₂O₄, seven separations of O 1s from a metal's line, less the same in that metal's own oxide, were 92% (0.23 eV) off in r²SCAN, which misses that bar, though the sources themselves scatter by 0.1 to 0.3 eV. The shifts of metal–metal bonds in GaSe and InSe had the right sign and were 33% too small, but are too few for a test. No shift at a vacancy or a hydride was checked. Sites with no such form, which can be most of them, give no value. Two sites that lead to one form count once, and a quantity is over those that have it in all its methods. The methods share their atoms, so they can agree on a difference that is only the sample's scatter."], "members": [{"member": "In:Ga:Zn = 1:0:2, cooled at 10 K/ps", "note": "Over 26 values, with a standard error of about 0.06. In 8, the form is shallow in r²SCAN, and may ionise in a larger cell. In 5, the form leaves a lasting rearrangement of the film. In 2, the form relaxes to another structure in HSE06. In 1, the form lies over another that a wider search found at its site.", "r²SCAN": -0.05, "LAK": -0.07, "HSE06": -0.08}, {"member": "In:Ga:Zn = 1:1:2, cooled at 30 K/ps", "note": "Over 32 values, with a standard error of about 0.08. In 6, the form leaves a lasting rearrangement of the film. In 1, the form relaxes to another structure in HSE06. In 1, the form is shallow in r²SCAN, and may ionise in a larger cell.", "r²SCAN": -0.06, "LAK": -0.07, "HSE06": -0.08}, {"member": "In:Ga:Zn = 1:3:2, cooled at 10 K/ps", "note": "Over 32 values, with a standard error of about 0.08. In 1, the form lies over another that a wider search found at its site. In 2, the form leaves a lasting rearrangement of the film.", "r²SCAN": 0.09, "LAK": 0.08, "HSE06": 0.08}], "agreement": {"margin": 0.12, "all methods": {"on_each_member's_sign": {"agree": 0, "disagree": 0, "too_close_to_tell": 3}, "on_each_pair's_order": {"agree": 2, "disagree": 0, "too_close_to_tell": 1}}, "LAK against r²SCAN": {"on_each_member's_sign": {"agree": 0, "disagree": 0, "too_close_to_tell": 3}, "on_each_pair's_order": {"agree": 2, "disagree": 0, "too_close_to_tell": 1}, "mean_difference": -0.0133, "mean_absolute_difference_as_percent_of_the_mean_size": null, "mean_absolute_difference_in_changes_between_members_as_percent_of_their_mean_size": null}, "HSE06 against r²SCAN": {"on_each_member's_sign": {"agree": 0, "disagree": 0, "too_close_to_tell": 3}, "on_each_pair's_order": {"agree": 2, "disagree": 0, "too_close_to_tell": 1}, "mean_difference": -0.02, "mean_absolute_difference_as_percent_of_the_mean_size": null, "mean_absolute_difference_in_changes_between_members_as_percent_of_their_mean_size": null}}}, {"quantity": "the mean over a film of the Zn 2p shift of a metal with a share of the trapped electrons at charge 0, with the hole, in eV", "methods_and_checks": ["Plane-wave PAW DFT in VASP 6.6.1, with the potentials In_d, Ga_d_GW, Zn, O and H, at 450 eV, in a periodic amorphous cell of about 72 metal atoms, made self-consistent at the one k-point (¼, ¼, ¼). Each run begins with a rough one in PBEsol, which in a charged cell gives a BRMIX warning, as it starts from neutral atoms. Every run is a single point at a structure that r²SCAN relaxed in our DFT code, in a cell that a learned potential had quenched. A defect's structure is a minimum from a search about one site. It needn't be the lowest there, nor its charge the stable one. The cell has one defect for about 100 O, and a uniform background cancels any charge. Its O are matched to the perfect film's by the least movement, which also names any vacant site, and a distance from the defect is from the nearest of that site and its H. r²SCAN and LAK are meta-GGAs, and HSE06 is a screened hybrid. A shift is a core electron's binding energy, as XPS sees it, less its element's mean in the perfect cell. An initial-state shift has no hole, and is that of the depth of r²SCAN's 1s level, for the metals too. A shift with the hole comes from the cost in total energy of taking an electron from one atom's O 1s, In 3d, Ga 2p or Zn 2p shell and out of the cell, while the valence electrons relax, without spin, and the atoms and the other core electrons are held. That cost less the 1s level's depth is set against its mean over eight O, or two atoms of that metal, drawn at random from the perfect cell, and the difference is added to the initial-state shift. A defect's cell is aligned with the perfect one on the levels of the half of the atoms that lie furthest from the defect. The atoms described are any hydroxyl's O, the nearest metal to any H on metal and, where electrons are trapped, the nearby metal or pair of metals whose spheres gain most s electrons in r²SCAN. Beside an H, those must also match the metals that hold the electrons in our DFT code. If that leaves no O or no metal, the most changed one is added, which is that within 4 Å whose 1s level the defect moves most, up or down. In, Ga and Zn count as bonded to O within 2.65, 2.35 and 2.5 Å, and to H within 2.45, 2.2 and 2.25, and H to O within 1.3. An initial-state shift can have the wrong sign beside a defect: in our first 450 or so defects, r²SCAN's hole added 0.4 to 1.0 eV at a hydroxyl, and took 0.3 to 1.0 eV from a metal with trapped electrons, 0.2 ± 0.1 from a hydride's metal and 0.1 ± 0.2 from an O beside a vacancy. Beside a charged defect that was alone, with no free carriers, the shifts would be roughly 0.2 eV higher for each positive charge and lower for each negative one, which can be 100% of them, and that isn't added. The few drawn atoms leave the zero of the shifts with a hole unsure by about 0.04 eV, or 8% of a shift of 0.5 eV. In five defects' cells, a cutoff of 600 eV or four k-points moved r²SCAN's shifts by at most 0.01 eV, or 2% of their mean size. Between gases, such shifts were within about 5% of those of PySCF with all electrons, though each metal had only two or three gases. No larger cell was tried, and no second code has repeated a film. Against hydroxyls' measured O 1s shifts in eight crystalline hydroxides and oxyhydroxides, r²SCAN's were 14% (0.16 eV) off on average, mostly too small, which passes our bar of 25%. LAK's and HSE06's were 12% off. In amorphous InGaZnO₄, ZnGa₂O₄ and ZnAl₂O₄, seven separations of O 1s from a metal's line, less the same in that metal's own oxide, were 92% (0.23 eV) off in r²SCAN, which misses that bar, though the sources themselves scatter by 0.1 to 0.3 eV. The shifts of metal–metal bonds in GaSe and InSe had the right sign and were 33% too small, but are too few for a test. No shift at a vacancy or a hydride was checked. Sites with no such form, which can be most of them, give no value. Two sites that lead to one form count once, and a quantity is over those that have it in all its methods. The methods share their atoms, so they can agree on a difference that is only the sample's scatter."], "members": [{"member": "In:Ga:Zn = 1:0:2, cooled at 10 K/ps", "note": "Over 20 values, with a standard error of about 0.05. In 7, the form is shallow in r²SCAN, and may ionise in a larger cell. In 1, the form relaxes to another structure in HSE06. In 3, the form leaves a lasting rearrangement of the film.", "r²SCAN": 0.08, "LAK": 0.01, "HSE06": 0.02}, {"member": "In:Ga:Zn = 1:1:2, cooled at 30 K/ps", "note": "Over 10 values, with a standard error of about 0.09. In 4, the form leaves a lasting rearrangement of the film. In 1, the form is shallow in r²SCAN, and may ionise in a larger cell.", "r²SCAN": -0.13, "LAK": -0.2, "HSE06": -0.19}, {"member": "In:Ga:Zn = 1:3:2, cooled at 10 K/ps", "note": "Over 7 values, with a standard error of about 0.08. In 2, the form leaves a lasting rearrangement of the film.", "r²SCAN": -0.01, "LAK": -0.08, "HSE06": -0.05}], "agreement": {"margin": 0.13, "all methods": {"on_each_member's_sign": {"agree": 0, "disagree": 0, "too_close_to_tell": 3}, "on_each_pair's_order": {"agree": 1, "disagree": 0, "too_close_to_tell": 2}}, "LAK against r²SCAN": {"on_each_member's_sign": {"agree": 0, "disagree": 0, "too_close_to_tell": 3}, "on_each_pair's_order": {"agree": 1, "disagree": 0, "too_close_to_tell": 2}, "mean_difference": -0.07, "mean_absolute_difference_as_percent_of_the_mean_size": null, "mean_absolute_difference_in_changes_between_members_as_percent_of_their_mean_size": 0.0}, "HSE06 against r²SCAN": {"on_each_member's_sign": {"agree": 0, "disagree": 0, "too_close_to_tell": 3}, "on_each_pair's_order": {"agree": 1, "disagree": 0, "too_close_to_tell": 2}, "mean_difference": -0.0533, "mean_absolute_difference_as_percent_of_the_mean_size": null, "mean_absolute_difference_in_changes_between_members_as_percent_of_their_mean_size": 9.5}}}, {"quantity": "the mean over a film of the Zn 2p shift of the most changed metal within 4 Å at charge +2, with the hole, in eV", "methods_and_checks": ["Plane-wave PAW DFT in VASP 6.6.1, with the potentials In_d, Ga_d_GW, Zn, O and H, at 450 eV, in a periodic amorphous cell of about 72 metal atoms, made self-consistent at the one k-point (¼, ¼, ¼). Each run begins with a rough one in PBEsol, which in a charged cell gives a BRMIX warning, as it starts from neutral atoms. Every run is a single point at a structure that r²SCAN relaxed in our DFT code, in a cell that a learned potential had quenched. A defect's structure is a minimum from a search about one site. It needn't be the lowest there, nor its charge the stable one. The cell has one defect for about 100 O, and a uniform background cancels any charge. Its O are matched to the perfect film's by the least movement, which also names any vacant site, and a distance from the defect is from the nearest of that site and its H. r²SCAN and LAK are meta-GGAs, and HSE06 is a screened hybrid. A shift is a core electron's binding energy, as XPS sees it, less its element's mean in the perfect cell. An initial-state shift has no hole, and is that of the depth of r²SCAN's 1s level, for the metals too. A shift with the hole comes from the cost in total energy of taking an electron from one atom's O 1s, In 3d, Ga 2p or Zn 2p shell and out of the cell, while the valence electrons relax, without spin, and the atoms and the other core electrons are held. That cost less the 1s level's depth is set against its mean over eight O, or two atoms of that metal, drawn at random from the perfect cell, and the difference is added to the initial-state shift. A defect's cell is aligned with the perfect one on the levels of the half of the atoms that lie furthest from the defect. The atoms described are any hydroxyl's O, the nearest metal to any H on metal and, where electrons are trapped, the nearby metal or pair of metals whose spheres gain most s electrons in r²SCAN. Beside an H, those must also match the metals that hold the electrons in our DFT code. If that leaves no O or no metal, the most changed one is added, which is that within 4 Å whose 1s level the defect moves most, up or down. In, Ga and Zn count as bonded to O within 2.65, 2.35 and 2.5 Å, and to H within 2.45, 2.2 and 2.25, and H to O within 1.3. An initial-state shift can have the wrong sign beside a defect: in our first 450 or so defects, r²SCAN's hole added 0.4 to 1.0 eV at a hydroxyl, and took 0.3 to 1.0 eV from a metal with trapped electrons, 0.2 ± 0.1 from a hydride's metal and 0.1 ± 0.2 from an O beside a vacancy. Beside a charged defect that was alone, with no free carriers, the shifts would be roughly 0.2 eV higher for each positive charge and lower for each negative one, which can be 100% of them, and that isn't added. The few drawn atoms leave the zero of the shifts with a hole unsure by about 0.04 eV, or 8% of a shift of 0.5 eV. In five defects' cells, a cutoff of 600 eV or four k-points moved r²SCAN's shifts by at most 0.01 eV, or 2% of their mean size. Between gases, such shifts were within about 5% of those of PySCF with all electrons, though each metal had only two or three gases. No larger cell was tried, and no second code has repeated a film. Against hydroxyls' measured O 1s shifts in eight crystalline hydroxides and oxyhydroxides, r²SCAN's were 14% (0.16 eV) off on average, mostly too small, which passes our bar of 25%. LAK's and HSE06's were 12% off. In amorphous InGaZnO₄, ZnGa₂O₄ and ZnAl₂O₄, seven separations of O 1s from a metal's line, less the same in that metal's own oxide, were 92% (0.23 eV) off in r²SCAN, which misses that bar, though the sources themselves scatter by 0.1 to 0.3 eV. The shifts of metal–metal bonds in GaSe and InSe had the right sign and were 33% too small, but are too few for a test. No shift at a vacancy or a hydride was checked. Sites with no such form, which can be most of them, give no value. Two sites that lead to one form count once, and a quantity is over those that have it in all its methods. The methods share their atoms, so they can agree on a difference that is only the sample's scatter."], "members": [{"member": "In:Ga:Zn = 1:0:2, cooled at 10 K/ps", "note": "Over 22 values, with a standard error of about 0.08. In 10, the form leaves a lasting rearrangement of the film. In 4, the form lies over another that a wider search found at its site.", "r²SCAN": 0.67, "LAK": 0.68, "HSE06": 0.72}, {"member": "In:Ga:Zn = 1:1:2, cooled at 30 K/ps", "note": "Over 22 values, with a standard error of about 0.06. In 8, the form leaves a lasting rearrangement of the film. In 5, the form lies over another that a wider search found at its site.", "r²SCAN": 0.71, "LAK": 0.7, "HSE06": 0.77}, {"member": "In:Ga:Zn = 1:3:2, cooled at 10 K/ps", "note": "Over 13 values, with a standard error of about 0.15. In 5, the form leaves a lasting rearrangement of the film. In 2, the form lies over another that a wider search found at its site.", "r²SCAN": 0.32, "LAK": 0.3, "HSE06": 0.34}], "agreement": {"margin": 0.21, "all methods": {"on_each_member's_sign": {"agree": 3, "disagree": 0}, "on_each_pair's_order": {"agree": 2, "disagree": 0, "too_close_to_tell": 1}}, "LAK against r²SCAN": {"on_each_member's_sign": {"agree": 3, "disagree": 0}, "on_each_pair's_order": {"agree": 2, "disagree": 0, "too_close_to_tell": 1}, "mean_difference": -0.00667, "mean_absolute_difference_as_percent_of_the_mean_size": 2.4, "mean_absolute_difference_in_changes_between_members_as_percent_of_their_mean_size": 7.7}, "HSE06 against r²SCAN": {"on_each_member's_sign": {"agree": 3, "disagree": 0}, "on_each_pair's_order": {"agree": 2, "disagree": 0, "too_close_to_tell": 1}, "mean_difference": 0.0433, "mean_absolute_difference_as_percent_of_the_mean_size": 7.6, "mean_absolute_difference_in_changes_between_members_as_percent_of_their_mean_size": 10.3}}}, {"quantity": "the mean over a film of the change from the perfect film in the mean initial-state shift of the O within 4 Å of the defect at charge +2, in eV", "methods_and_checks": ["Plane-wave PAW DFT in VASP 6.6.1, with the potentials In_d, Ga_d_GW, Zn, O and H, at 450 eV, in a periodic amorphous cell of about 72 metal atoms, made self-consistent at the one k-point (¼, ¼, ¼). Each run begins with a rough one in PBEsol, which in a charged cell gives a BRMIX warning, as it starts from neutral atoms. Every run is a single point at a structure that r²SCAN relaxed in our DFT code, in a cell that a learned potential had quenched. A defect's structure is a minimum from a search about one site. It needn't be the lowest there, nor its charge the stable one. The cell has one defect for about 100 O, and a uniform background cancels any charge. Its O are matched to the perfect film's by the least movement, which also names any vacant site, and a distance from the defect is from the nearest of that site and its H. r²SCAN and LAK are meta-GGAs, and HSE06 is a screened hybrid. A shift is a core electron's binding energy, as XPS sees it, less its element's mean in the perfect cell. An initial-state shift has no hole, and is that of the depth of r²SCAN's 1s level, for the metals too. A shift with the hole comes from the cost in total energy of taking an electron from one atom's O 1s, In 3d, Ga 2p or Zn 2p shell and out of the cell, while the valence electrons relax, without spin, and the atoms and the other core electrons are held. That cost less the 1s level's depth is set against its mean over eight O, or two atoms of that metal, drawn at random from the perfect cell, and the difference is added to the initial-state shift. A defect's cell is aligned with the perfect one on the levels of the half of the atoms that lie furthest from the defect. The atoms described are any hydroxyl's O, the nearest metal to any H on metal and, where electrons are trapped, the nearby metal or pair of metals whose spheres gain most s electrons in r²SCAN. Beside an H, those must also match the metals that hold the electrons in our DFT code. If that leaves no O or no metal, the most changed one is added, which is that within 4 Å whose 1s level the defect moves most, up or down. In, Ga and Zn count as bonded to O within 2.65, 2.35 and 2.5 Å, and to H within 2.45, 2.2 and 2.25, and H to O within 1.3. An initial-state shift can have the wrong sign beside a defect: in our first 450 or so defects, r²SCAN's hole added 0.4 to 1.0 eV at a hydroxyl, and took 0.3 to 1.0 eV from a metal with trapped electrons, 0.2 ± 0.1 from a hydride's metal and 0.1 ± 0.2 from an O beside a vacancy. Beside a charged defect that was alone, with no free carriers, the shifts would be roughly 0.2 eV higher for each positive charge and lower for each negative one, which can be 100% of them, and that isn't added. The few drawn atoms leave the zero of the shifts with a hole unsure by about 0.04 eV, or 8% of a shift of 0.5 eV. In five defects' cells, a cutoff of 600 eV or four k-points moved r²SCAN's shifts by at most 0.01 eV, or 2% of their mean size. Between gases, such shifts were within about 5% of those of PySCF with all electrons, though each metal had only two or three gases. No larger cell was tried, and no second code has repeated a film. Against hydroxyls' measured O 1s shifts in eight crystalline hydroxides and oxyhydroxides, r²SCAN's were 14% (0.16 eV) off on average, mostly too small, which passes our bar of 25%. LAK's and HSE06's were 12% off. In amorphous InGaZnO₄, ZnGa₂O₄ and ZnAl₂O₄, seven separations of O 1s from a metal's line, less the same in that metal's own oxide, were 92% (0.23 eV) off in r²SCAN, which misses that bar, though the sources themselves scatter by 0.1 to 0.3 eV. The shifts of metal–metal bonds in GaSe and InSe had the right sign and were 33% too small, but are too few for a test. No shift at a vacancy or a hydride was checked. Sites with no such form, which can be most of them, give no value. Two sites that lead to one form count once, and a quantity is over those that have it in all its methods. The methods share their atoms, so they can agree on a difference that is only the sample's scatter."], "members": [{"member": "In:Ga:Zn = 1:0:2, cooled at 10 K/ps", "note": "Over 31 values, with a standard error of about 0.02. In 13, the form leaves a lasting rearrangement of the film. In 1, the form relaxes to another structure in HSE06. In 5, the form lies over another that a wider search found at its site.", "r²SCAN": 0.18}, {"member": "In:Ga:Zn = 1:1:2, cooled at 30 K/ps", "note": "Over 35 values, with a standard error of about 0.03. In 18, the form leaves a lasting rearrangement of the film. In 1, the form relaxes to another structure in HSE06. In 6, the form lies over another that a wider search found at its site.", "r²SCAN": 0.21}, {"member": "In:Ga:Zn = 1:3:2, cooled at 10 K/ps", "note": "Over 33 values, with a standard error of about 0.03. In 11, the form leaves a lasting rearrangement of the film. In 5, the form lies over another that a wider search found at its site.", "r²SCAN": 0.18}]}, {"quantity": "the mean over a film of the change from the perfect film in the mean initial-state shift of the O within 4 Å of the defect at charge 0, in eV", "methods_and_checks": ["Plane-wave PAW DFT in VASP 6.6.1, with the potentials In_d, Ga_d_GW, Zn, O and H, at 450 eV, in a periodic amorphous cell of about 72 metal atoms, made self-consistent at the one k-point (¼, ¼, ¼). Each run begins with a rough one in PBEsol, which in a charged cell gives a BRMIX warning, as it starts from neutral atoms. Every run is a single point at a structure that r²SCAN relaxed in our DFT code, in a cell that a learned potential had quenched. A defect's structure is a minimum from a search about one site. It needn't be the lowest there, nor its charge the stable one. The cell has one defect for about 100 O, and a uniform background cancels any charge. Its O are matched to the perfect film's by the least movement, which also names any vacant site, and a distance from the defect is from the nearest of that site and its H. r²SCAN and LAK are meta-GGAs, and HSE06 is a screened hybrid. A shift is a core electron's binding energy, as XPS sees it, less its element's mean in the perfect cell. An initial-state shift has no hole, and is that of the depth of r²SCAN's 1s level, for the metals too. A shift with the hole comes from the cost in total energy of taking an electron from one atom's O 1s, In 3d, Ga 2p or Zn 2p shell and out of the cell, while the valence electrons relax, without spin, and the atoms and the other core electrons are held. That cost less the 1s level's depth is set against its mean over eight O, or two atoms of that metal, drawn at random from the perfect cell, and the difference is added to the initial-state shift. A defect's cell is aligned with the perfect one on the levels of the half of the atoms that lie furthest from the defect. The atoms described are any hydroxyl's O, the nearest metal to any H on metal and, where electrons are trapped, the nearby metal or pair of metals whose spheres gain most s electrons in r²SCAN. Beside an H, those must also match the metals that hold the electrons in our DFT code. If that leaves no O or no metal, the most changed one is added, which is that within 4 Å whose 1s level the defect moves most, up or down. In, Ga and Zn count as bonded to O within 2.65, 2.35 and 2.5 Å, and to H within 2.45, 2.2 and 2.25, and H to O within 1.3. An initial-state shift can have the wrong sign beside a defect: in our first 450 or so defects, r²SCAN's hole added 0.4 to 1.0 eV at a hydroxyl, and took 0.3 to 1.0 eV from a metal with trapped electrons, 0.2 ± 0.1 from a hydride's metal and 0.1 ± 0.2 from an O beside a vacancy. Beside a charged defect that was alone, with no free carriers, the shifts would be roughly 0.2 eV higher for each positive charge and lower for each negative one, which can be 100% of them, and that isn't added. The few drawn atoms leave the zero of the shifts with a hole unsure by about 0.04 eV, or 8% of a shift of 0.5 eV. In five defects' cells, a cutoff of 600 eV or four k-points moved r²SCAN's shifts by at most 0.01 eV, or 2% of their mean size. Between gases, such shifts were within about 5% of those of PySCF with all electrons, though each metal had only two or three gases. No larger cell was tried, and no second code has repeated a film. Against hydroxyls' measured O 1s shifts in eight crystalline hydroxides and oxyhydroxides, r²SCAN's were 14% (0.16 eV) off on average, mostly too small, which passes our bar of 25%. LAK's and HSE06's were 12% off. In amorphous InGaZnO₄, ZnGa₂O₄ and ZnAl₂O₄, seven separations of O 1s from a metal's line, less the same in that metal's own oxide, were 92% (0.23 eV) off in r²SCAN, which misses that bar, though the sources themselves scatter by 0.1 to 0.3 eV. The shifts of metal–metal bonds in GaSe and InSe had the right sign and were 33% too small, but are too few for a test. No shift at a vacancy or a hydride was checked. Sites with no such form, which can be most of them, give no value. Two sites that lead to one form count once, and a quantity is over those that have it in all its methods. The methods share their atoms, so they can agree on a difference that is only the sample's scatter."], "members": [{"member": "In:Ga:Zn = 1:0:2, cooled at 10 K/ps", "note": "Over 26 values, with a standard error of about 0.01. In 8, the form is shallow in r²SCAN, and may ionise in a larger cell. In 5, the form leaves a lasting rearrangement of the film. In 2, the form relaxes to another structure in HSE06. In 1, the form lies over another that a wider search found at its site.", "r²SCAN": 0.03}, {"member": "In:Ga:Zn = 1:1:2, cooled at 30 K/ps", "note": "Over 32 values, with a standard error of about 0.01. In 6, the form leaves a lasting rearrangement of the film. In 1, the form relaxes to another structure in HSE06. In 1, the form is shallow in r²SCAN, and may ionise in a larger cell.", "r²SCAN": 0.01}, {"member": "In:Ga:Zn = 1:3:2, cooled at 10 K/ps", "note": "Over 32 values, with a standard error of about 0.02. In 1, the form lies over another that a wider search found at its site. In 2, the form leaves a lasting rearrangement of the film.", "r²SCAN": 0.01}]}, {"quantity": "the mean over a film of the change from the perfect film in the number of the cell's O with an initial-state shift of over +0.8 eV at charge +2", "methods_and_checks": ["Plane-wave PAW DFT in VASP 6.6.1, with the potentials In_d, Ga_d_GW, Zn, O and H, at 450 eV, in a periodic amorphous cell of about 72 metal atoms, made self-consistent at the one k-point (¼, ¼, ¼). Each run begins with a rough one in PBEsol, which in a charged cell gives a BRMIX warning, as it starts from neutral atoms. Every run is a single point at a structure that r²SCAN relaxed in our DFT code, in a cell that a learned potential had quenched. A defect's structure is a minimum from a search about one site. It needn't be the lowest there, nor its charge the stable one. The cell has one defect for about 100 O, and a uniform background cancels any charge. Its O are matched to the perfect film's by the least movement, which also names any vacant site, and a distance from the defect is from the nearest of that site and its H. r²SCAN and LAK are meta-GGAs, and HSE06 is a screened hybrid. A shift is a core electron's binding energy, as XPS sees it, less its element's mean in the perfect cell. An initial-state shift has no hole, and is that of the depth of r²SCAN's 1s level, for the metals too. A shift with the hole comes from the cost in total energy of taking an electron from one atom's O 1s, In 3d, Ga 2p or Zn 2p shell and out of the cell, while the valence electrons relax, without spin, and the atoms and the other core electrons are held. That cost less the 1s level's depth is set against its mean over eight O, or two atoms of that metal, drawn at random from the perfect cell, and the difference is added to the initial-state shift. A defect's cell is aligned with the perfect one on the levels of the half of the atoms that lie furthest from the defect. The atoms described are any hydroxyl's O, the nearest metal to any H on metal and, where electrons are trapped, the nearby metal or pair of metals whose spheres gain most s electrons in r²SCAN. Beside an H, those must also match the metals that hold the electrons in our DFT code. If that leaves no O or no metal, the most changed one is added, which is that within 4 Å whose 1s level the defect moves most, up or down. In, Ga and Zn count as bonded to O within 2.65, 2.35 and 2.5 Å, and to H within 2.45, 2.2 and 2.25, and H to O within 1.3. An initial-state shift can have the wrong sign beside a defect: in our first 450 or so defects, r²SCAN's hole added 0.4 to 1.0 eV at a hydroxyl, and took 0.3 to 1.0 eV from a metal with trapped electrons, 0.2 ± 0.1 from a hydride's metal and 0.1 ± 0.2 from an O beside a vacancy. Beside a charged defect that was alone, with no free carriers, the shifts would be roughly 0.2 eV higher for each positive charge and lower for each negative one, which can be 100% of them, and that isn't added. The few drawn atoms leave the zero of the shifts with a hole unsure by about 0.04 eV, or 8% of a shift of 0.5 eV. In five defects' cells, a cutoff of 600 eV or four k-points moved r²SCAN's shifts by at most 0.01 eV, or 2% of their mean size. Between gases, such shifts were within about 5% of those of PySCF with all electrons, though each metal had only two or three gases. No larger cell was tried, and no second code has repeated a film. Against hydroxyls' measured O 1s shifts in eight crystalline hydroxides and oxyhydroxides, r²SCAN's were 14% (0.16 eV) off on average, mostly too small, which passes our bar of 25%. LAK's and HSE06's were 12% off. In amorphous InGaZnO₄, ZnGa₂O₄ and ZnAl₂O₄, seven separations of O 1s from a metal's line, less the same in that metal's own oxide, were 92% (0.23 eV) off in r²SCAN, which misses that bar, though the sources themselves scatter by 0.1 to 0.3 eV. The shifts of metal–metal bonds in GaSe and InSe had the right sign and were 33% too small, but are too few for a test. No shift at a vacancy or a hydride was checked. Sites with no such form, which can be most of them, give no value. Two sites that lead to one form count once, and a quantity is over those that have it in all its methods. The methods share their atoms, so they can agree on a difference that is only the sample's scatter."], "members": [{"member": "In:Ga:Zn = 1:0:2, cooled at 10 K/ps", "note": "Over 31 values, with a standard error of about 0.10. In 13, the form leaves a lasting rearrangement of the film. In 1, the form relaxes to another structure in HSE06. In 5, the form lies over another that a wider search found at its site.", "r²SCAN": 0.35}, {"member": "In:Ga:Zn = 1:1:2, cooled at 30 K/ps", "note": "Over 35 values, with a standard error of about 0.23. In 18, the form leaves a lasting rearrangement of the film. In 1, the form relaxes to another structure in HSE06. In 6, the form lies over another that a wider search found at its site.", "r²SCAN": 1.26}, {"member": "In:Ga:Zn = 1:3:2, cooled at 10 K/ps", "note": "Over 33 values, with a standard error of about 0.24. In 11, the form leaves a lasting rearrangement of the film. In 5, the form lies over another that a wider search found at its site.", "r²SCAN": 1.36}]}, {"quantity": "the mean over a film of the change from the perfect film in the number of the cell's O with an initial-state shift of over +0.8 eV at charge 0", "methods_and_checks": ["Plane-wave PAW DFT in VASP 6.6.1, with the potentials In_d, Ga_d_GW, Zn, O and H, at 450 eV, in a periodic amorphous cell of about 72 metal atoms, made self-consistent at the one k-point (¼, ¼, ¼). Each run begins with a rough one in PBEsol, which in a charged cell gives a BRMIX warning, as it starts from neutral atoms. Every run is a single point at a structure that r²SCAN relaxed in our DFT code, in a cell that a learned potential had quenched. A defect's structure is a minimum from a search about one site. It needn't be the lowest there, nor its charge the stable one. The cell has one defect for about 100 O, and a uniform background cancels any charge. Its O are matched to the perfect film's by the least movement, which also names any vacant site, and a distance from the defect is from the nearest of that site and its H. r²SCAN and LAK are meta-GGAs, and HSE06 is a screened hybrid. A shift is a core electron's binding energy, as XPS sees it, less its element's mean in the perfect cell. An initial-state shift has no hole, and is that of the depth of r²SCAN's 1s level, for the metals too. A shift with the hole comes from the cost in total energy of taking an electron from one atom's O 1s, In 3d, Ga 2p or Zn 2p shell and out of the cell, while the valence electrons relax, without spin, and the atoms and the other core electrons are held. That cost less the 1s level's depth is set against its mean over eight O, or two atoms of that metal, drawn at random from the perfect cell, and the difference is added to the initial-state shift. A defect's cell is aligned with the perfect one on the levels of the half of the atoms that lie furthest from the defect. The atoms described are any hydroxyl's O, the nearest metal to any H on metal and, where electrons are trapped, the nearby metal or pair of metals whose spheres gain most s electrons in r²SCAN. Beside an H, those must also match the metals that hold the electrons in our DFT code. If that leaves no O or no metal, the most changed one is added, which is that within 4 Å whose 1s level the defect moves most, up or down. In, Ga and Zn count as bonded to O within 2.65, 2.35 and 2.5 Å, and to H within 2.45, 2.2 and 2.25, and H to O within 1.3. An initial-state shift can have the wrong sign beside a defect: in our first 450 or so defects, r²SCAN's hole added 0.4 to 1.0 eV at a hydroxyl, and took 0.3 to 1.0 eV from a metal with trapped electrons, 0.2 ± 0.1 from a hydride's metal and 0.1 ± 0.2 from an O beside a vacancy. Beside a charged defect that was alone, with no free carriers, the shifts would be roughly 0.2 eV higher for each positive charge and lower for each negative one, which can be 100% of them, and that isn't added. The few drawn atoms leave the zero of the shifts with a hole unsure by about 0.04 eV, or 8% of a shift of 0.5 eV. In five defects' cells, a cutoff of 600 eV or four k-points moved r²SCAN's shifts by at most 0.01 eV, or 2% of their mean size. Between gases, such shifts were within about 5% of those of PySCF with all electrons, though each metal had only two or three gases. No larger cell was tried, and no second code has repeated a film. Against hydroxyls' measured O 1s shifts in eight crystalline hydroxides and oxyhydroxides, r²SCAN's were 14% (0.16 eV) off on average, mostly too small, which passes our bar of 25%. LAK's and HSE06's were 12% off. In amorphous InGaZnO₄, ZnGa₂O₄ and ZnAl₂O₄, seven separations of O 1s from a metal's line, less the same in that metal's own oxide, were 92% (0.23 eV) off in r²SCAN, which misses that bar, though the sources themselves scatter by 0.1 to 0.3 eV. The shifts of metal–metal bonds in GaSe and InSe had the right sign and were 33% too small, but are too few for a test. No shift at a vacancy or a hydride was checked. Sites with no such form, which can be most of them, give no value. Two sites that lead to one form count once, and a quantity is over those that have it in all its methods. The methods share their atoms, so they can agree on a difference that is only the sample's scatter."], "members": [{"member": "In:Ga:Zn = 1:0:2, cooled at 10 K/ps", "note": "Over 26 values, with a standard error of about 0.05. In 8, the form is shallow in r²SCAN, and may ionise in a larger cell. In 5, the form leaves a lasting rearrangement of the film. In 2, the form relaxes to another structure in HSE06. In 1, the form lies over another that a wider search found at its site.", "r²SCAN": 0.08}, {"member": "In:Ga:Zn = 1:1:2, cooled at 30 K/ps", "note": "Over 32 values, with a standard error of about 0.16. In 6, the form leaves a lasting rearrangement of the film. In 1, the form relaxes to another structure in HSE06. In 1, the form is shallow in r²SCAN, and may ionise in a larger cell.", "r²SCAN": 0.44}, {"member": "In:Ga:Zn = 1:3:2, cooled at 10 K/ps", "note": "Over 32 values, with a standard error of about 0.19. In 1, the form lies over another that a wider search found at its site. In 2, the form leaves a lasting rearrangement of the film.", "r²SCAN": 0.41}]}, {"quantity": "the mean over a film of the Ga 2p shift of a metal with a share of the trapped electrons at charge 0, with the hole, in eV", "methods_and_checks": ["Plane-wave PAW DFT in VASP 6.6.1, with the potentials In_d, Ga_d_GW, Zn, O and H, at 450 eV, in a periodic amorphous cell of about 72 metal atoms, made self-consistent at the one k-point (¼, ¼, ¼). Each run begins with a rough one in PBEsol, which in a charged cell gives a BRMIX warning, as it starts from neutral atoms. Every run is a single point at a structure that r²SCAN relaxed in our DFT code, in a cell that a learned potential had quenched. A defect's structure is a minimum from a search about one site. It needn't be the lowest there, nor its charge the stable one. The cell has one defect for about 100 O, and a uniform background cancels any charge. Its O are matched to the perfect film's by the least movement, which also names any vacant site, and a distance from the defect is from the nearest of that site and its H. r²SCAN and LAK are meta-GGAs, and HSE06 is a screened hybrid. A shift is a core electron's binding energy, as XPS sees it, less its element's mean in the perfect cell. An initial-state shift has no hole, and is that of the depth of r²SCAN's 1s level, for the metals too. A shift with the hole comes from the cost in total energy of taking an electron from one atom's O 1s, In 3d, Ga 2p or Zn 2p shell and out of the cell, while the valence electrons relax, without spin, and the atoms and the other core electrons are held. That cost less the 1s level's depth is set against its mean over eight O, or two atoms of that metal, drawn at random from the perfect cell, and the difference is added to the initial-state shift. A defect's cell is aligned with the perfect one on the levels of the half of the atoms that lie furthest from the defect. The atoms described are any hydroxyl's O, the nearest metal to any H on metal and, where electrons are trapped, the nearby metal or pair of metals whose spheres gain most s electrons in r²SCAN. Beside an H, those must also match the metals that hold the electrons in our DFT code. If that leaves no O or no metal, the most changed one is added, which is that within 4 Å whose 1s level the defect moves most, up or down. In, Ga and Zn count as bonded to O within 2.65, 2.35 and 2.5 Å, and to H within 2.45, 2.2 and 2.25, and H to O within 1.3. An initial-state shift can have the wrong sign beside a defect: in our first 450 or so defects, r²SCAN's hole added 0.4 to 1.0 eV at a hydroxyl, and took 0.3 to 1.0 eV from a metal with trapped electrons, 0.2 ± 0.1 from a hydride's metal and 0.1 ± 0.2 from an O beside a vacancy. Beside a charged defect that was alone, with no free carriers, the shifts would be roughly 0.2 eV higher for each positive charge and lower for each negative one, which can be 100% of them, and that isn't added. The few drawn atoms leave the zero of the shifts with a hole unsure by about 0.04 eV, or 8% of a shift of 0.5 eV. In five defects' cells, a cutoff of 600 eV or four k-points moved r²SCAN's shifts by at most 0.01 eV, or 2% of their mean size. Between gases, such shifts were within about 5% of those of PySCF with all electrons, though each metal had only two or three gases. No larger cell was tried, and no second code has repeated a film. Against hydroxyls' measured O 1s shifts in eight crystalline hydroxides and oxyhydroxides, r²SCAN's were 14% (0.16 eV) off on average, mostly too small, which passes our bar of 25%. LAK's and HSE06's were 12% off. In amorphous InGaZnO₄, ZnGa₂O₄ and ZnAl₂O₄, seven separations of O 1s from a metal's line, less the same in that metal's own oxide, were 92% (0.23 eV) off in r²SCAN, which misses that bar, though the sources themselves scatter by 0.1 to 0.3 eV. The shifts of metal–metal bonds in GaSe and InSe had the right sign and were 33% too small, but are too few for a test. No shift at a vacancy or a hydride was checked. Sites with no such form, which can be most of them, give no value. Two sites that lead to one form count once, and a quantity is over those that have it in all its methods. The methods share their atoms, so they can agree on a difference that is only the sample's scatter."], "members": [{"member": "In:Ga:Zn = 1:1:2, cooled at 30 K/ps", "note": "Over 22 values, with a standard error of about 0.05. In 5, the form leaves a lasting rearrangement of the film.", "r²SCAN": -0.35, "LAK": -0.36, "HSE06": -0.38}, {"member": "In:Ga:Zn = 1:3:2, cooled at 10 K/ps", "note": "Over 35 values, with a standard error of about 0.04. In 1, the form lies over another that a wider search found at its site. In 1, the form leaves a lasting rearrangement of the film.", "r²SCAN": -0.32, "LAK": -0.33, "HSE06": -0.34}], "agreement": {"margin": 0.08, "all methods": {"on_each_member's_sign": {"agree": 2, "disagree": 0}, "on_each_pair's_order": {"agree": 0, "disagree": 0, "too_close_to_tell": 1}}, "LAK against r²SCAN": {"on_each_member's_sign": {"agree": 2, "disagree": 0}, "on_each_pair's_order": {"agree": 0, "disagree": 0, "too_close_to_tell": 1}, "mean_difference": -0.01, "mean_absolute_difference_as_percent_of_the_mean_size": 3.0, "mean_absolute_difference_in_changes_between_members_as_percent_of_their_mean_size": null}, "HSE06 against r²SCAN": {"on_each_member's_sign": {"agree": 2, "disagree": 0}, "on_each_pair's_order": {"agree": 0, "disagree": 0, "too_close_to_tell": 1}, "mean_difference": -0.025, "mean_absolute_difference_as_percent_of_the_mean_size": 7.5, "mean_absolute_difference_in_changes_between_members_as_percent_of_their_mean_size": null}}}, {"quantity": "the mean over a film of the Ga 2p shift of the most changed metal within 4 Å at charge +2, with the hole, in eV", "methods_and_checks": ["Plane-wave PAW DFT in VASP 6.6.1, with the potentials In_d, Ga_d_GW, Zn, O and H, at 450 eV, in a periodic amorphous cell of about 72 metal atoms, made self-consistent at the one k-point (¼, ¼, ¼). Each run begins with a rough one in PBEsol, which in a charged cell gives a BRMIX warning, as it starts from neutral atoms. Every run is a single point at a structure that r²SCAN relaxed in our DFT code, in a cell that a learned potential had quenched. A defect's structure is a minimum from a search about one site. It needn't be the lowest there, nor its charge the stable one. The cell has one defect for about 100 O, and a uniform background cancels any charge. Its O are matched to the perfect film's by the least movement, which also names any vacant site, and a distance from the defect is from the nearest of that site and its H. r²SCAN and LAK are meta-GGAs, and HSE06 is a screened hybrid. A shift is a core electron's binding energy, as XPS sees it, less its element's mean in the perfect cell. An initial-state shift has no hole, and is that of the depth of r²SCAN's 1s level, for the metals too. A shift with the hole comes from the cost in total energy of taking an electron from one atom's O 1s, In 3d, Ga 2p or Zn 2p shell and out of the cell, while the valence electrons relax, without spin, and the atoms and the other core electrons are held. That cost less the 1s level's depth is set against its mean over eight O, or two atoms of that metal, drawn at random from the perfect cell, and the difference is added to the initial-state shift. A defect's cell is aligned with the perfect one on the levels of the half of the atoms that lie furthest from the defect. The atoms described are any hydroxyl's O, the nearest metal to any H on metal and, where electrons are trapped, the nearby metal or pair of metals whose spheres gain most s electrons in r²SCAN. Beside an H, those must also match the metals that hold the electrons in our DFT code. If that leaves no O or no metal, the most changed one is added, which is that within 4 Å whose 1s level the defect moves most, up or down. In, Ga and Zn count as bonded to O within 2.65, 2.35 and 2.5 Å, and to H within 2.45, 2.2 and 2.25, and H to O within 1.3. An initial-state shift can have the wrong sign beside a defect: in our first 450 or so defects, r²SCAN's hole added 0.4 to 1.0 eV at a hydroxyl, and took 0.3 to 1.0 eV from a metal with trapped electrons, 0.2 ± 0.1 from a hydride's metal and 0.1 ± 0.2 from an O beside a vacancy. Beside a charged defect that was alone, with no free carriers, the shifts would be roughly 0.2 eV higher for each positive charge and lower for each negative one, which can be 100% of them, and that isn't added. The few drawn atoms leave the zero of the shifts with a hole unsure by about 0.04 eV, or 8% of a shift of 0.5 eV. In five defects' cells, a cutoff of 600 eV or four k-points moved r²SCAN's shifts by at most 0.01 eV, or 2% of their mean size. Between gases, such shifts were within about 5% of those of PySCF with all electrons, though each metal had only two or three gases. No larger cell was tried, and no second code has repeated a film. Against hydroxyls' measured O 1s shifts in eight crystalline hydroxides and oxyhydroxides, r²SCAN's were 14% (0.16 eV) off on average, mostly too small, which passes our bar of 25%. LAK's and HSE06's were 12% off. In amorphous InGaZnO₄, ZnGa₂O₄ and ZnAl₂O₄, seven separations of O 1s from a metal's line, less the same in that metal's own oxide, were 92% (0.23 eV) off in r²SCAN, which misses that bar, though the sources themselves scatter by 0.1 to 0.3 eV. The shifts of metal–metal bonds in GaSe and InSe had the right sign and were 33% too small, but are too few for a test. No shift at a vacancy or a hydride was checked. Sites with no such form, which can be most of them, give no value. Two sites that lead to one form count once, and a quantity is over those that have it in all its methods. The methods share their atoms, so they can agree on a difference that is only the sample's scatter."], "members": [{"member": "In:Ga:Zn = 1:1:2, cooled at 30 K/ps", "note": "Over 6 values, with a standard error of about 0.12. In 5, the form leaves a lasting rearrangement of the film. In 1, the form relaxes to another structure in HSE06. In 1, the form lies over another that a wider search found at its site.", "r²SCAN": 0.53, "LAK": 0.54, "HSE06": 0.59}, {"member": "In:Ga:Zn = 1:3:2, cooled at 10 K/ps", "note": "Over 14 values, with a standard error of about 0.06. In 5, the form leaves a lasting rearrangement of the film. In 2, the form lies over another that a wider search found at its site.", "r²SCAN": 0.56, "LAK": 0.57, "HSE06": 0.61}], "agreement": {"margin": 0.17, "all methods": {"on_each_member's_sign": {"agree": 2, "disagree": 0}, "on_each_pair's_order": {"agree": 0, "disagree": 0, "too_close_to_tell": 1}}, "LAK against r²SCAN": {"on_each_member's_sign": {"agree": 2, "disagree": 0}, "on_each_pair's_order": {"agree": 0, "disagree": 0, "too_close_to_tell": 1}, "mean_difference": 0.01, "mean_absolute_difference_as_percent_of_the_mean_size": 1.8, "mean_absolute_difference_in_changes_between_members_as_percent_of_their_mean_size": null}, "HSE06 against r²SCAN": {"on_each_member's_sign": {"agree": 2, "disagree": 0}, "on_each_pair's_order": {"agree": 0, "disagree": 0, "too_close_to_tell": 1}, "mean_difference": 0.055, "mean_absolute_difference_as_percent_of_the_mean_size": 10.1, "mean_absolute_difference_in_changes_between_members_as_percent_of_their_mean_size": null}}}]}